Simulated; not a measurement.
{"formula": "RbKZn2Cl6", "space_group": "C2/c", "property": "relaxed structure and formation energy", "method": {"name": "r²SCAN+rVV10", "program": "dft"}, "notes": ["The hull is built from a list of measured and predicted phases of these elements, in the same method. Most of those were relaxed by a learned potential and then loosely by DFT, which in a few left the potential's cell as it was.", "A label such as Cl1 counts that element's sites, in the structure's order.", "The formation energy is relative to bcc Rb, bcc K, hcp Zn and Cl₂ molecules.", "Our list of phases has no other structure of this formula, so none was compared.", "The gap of a halide in r²SCAN+rVV10 is typically 25 to 35% too narrow, by our tests."], "caution": "Some of these results are doubtful; see the notes after them.", "values": {"formation_energy_eV_per_atom": -1.767, "energy_above_hull_meV_per_atom": 46, "cohesive_energy_eV_per_atom": 3.07, "band_gap_eV": 5.04, "gap_is_direct": false, "least_direct_gap_eV": 5.2, "density_g_per_cm3": 2.45, "volume_Å3_per_atom": 31.75, "magnetic_order": "none", "dimensions_of_bonding": 3, "is_polar": false, "nearest_neighbours_Å": {"Zn–Cl": 2.24, "Rb–Cl": 3.19, "K–Cl": 3.22}, "neighbours": {"Rb": "6 Cl (2 at 3.19, 2 at 3.28 and 2 at 3.29 Å) [distorted RbCl₆ trigonal prism]", "K": "8 Cl (4 at 3.22, 2 at 3.30 and 2 at 3.37 Å)", "Zn": "5 Cl (3 at 2.24 to 2.28 and 2 at 2.56 to 2.71 Å) [distorted ZnCl₅ trigonal bipyramid]", "Cl1": "2 Zn at 2.26 and 2.71 Å (94° apart) and 2 K at 3.22 and 3.37 Å", "Cl2": "1 Zn at 2.24 Å, 2 Rb at 3.19 and 3.28 Å and 1 K at 3.22 Å", "Cl3": "2 Zn at 2.28 and 2.56 Å (93° apart), 1 Rb at 3.29 Å and 1 K at 3.30 Å"}, "shortest_distances_of_other_pairs_Å": {"Zn–Zn": 3.51, "K–Zn": 3.75}, "lowest_mixture_of_other_formulas": [{"formula": "RbKZnCl4", "space_group": "P2_1/m", "share_of_atoms": 0.7, "formation_energy_eV_per_atom": -1.979, "structure_is_from": "Alexandria"}, {"formula": "ZnCl2", "space_group": "P4_2/nmc", "share_of_atoms": 0.3, "formation_energy_eV_per_atom": -1.424, "structure_is_from": "the Materials Project"}], "energy_above_that_mixture_meV_per_atom": 46}, "structure": {"cell": {"a": 10.196, "b": 13.789, "c": 9.423, "beta": 106.56}, "sites": [["Rb", "4e", 0, 0.0501, 0.25], ["K", "4e", 0, 0.5849, 0.25], ["Zn", "8f", 0.1636, 0.3472, 0.3929], ["Cl", "8f", 0.0525, 0.3727, 0.0973], ["Cl", "8f", 0.2139, 0.0157, 0.5796], ["Cl", "8f", 0.2459, 0.2934, 0.6644]], "relaxed_in": "r²SCAN+rVV10", "before_relaxation": {"source": "a calculated one from the Alexandria database", "space_group": "C2/c", "cell": {"a": 10.172, "b": 14.838, "c": 9.788, "beta": 104.54}, "sites": [["Rb", "4e", 0, 0.0705, 0.25], ["K", "4e", 0, 0.5945, 0.25], ["Zn", "8f", 0.1658, 0.3537, 0.3314], ["Cl", "8f", 0.0349, 0.3743, 0.0909], ["Cl", "8f", 0.2092, 0.0233, 0.5916], ["Cl", "8f", 0.2457, 0.2832, 0.679]]}}, "notes_on_the_results": {"notes": ["DFT reaches this structure both by itself and after a learned potential has taken the relaxation's first steps. No distortion of lower symmetry was looked for, except any that an order of spins or orbitals brings, so the crystal may be unstable against one.", "The crystal's relaxation moved far from the starting structure.", "Through its 5 Cl, Zn shares edges with 2 Zn. That count leaves out Rb and K.", "No moments survive from a start with parallel spins.", "The band gap is indirect, from the zone-boundary point k = (0, 1, 0) to Γ. The least direct gap lies at Γ. Here k is in the reciprocal axes of the conventional cell."], "on_the_method": {"known_error": "On compounds with a large volume per atom in our tests, it missed measured formation enthalpies by 0.06 eV per atom and volumes by 1.7% on average. Its competing phases and elements may have used any of our builds. Put on one zero, their energies agreed within 0.13 meV per atom in nine of ten, but about one magnetic run in fifty ended in another state."}}, "run_times": {"relaxation_and_ground_state": ["The learned potential PET-MAD, first guess at the structure, which DFT may not use (20 atoms): 21 s on 4 vCPUs (AMD EPYC).", "r²SCAN+rVV10 single point, 3 runs (20 atoms): from 6 s (18 k-points, spin-polarised) to 17 s (64 k-points) on 16 vCPUs, summing to 35 s.", "r²SCAN+rVV10 relaxation, 3 runs (20 atoms): from 4 s (12 k-points, 2 steps) to 19 s (8 k-points, 8 steps) on 16 vCPUs, summing to 30 s.", "r²SCAN+rVV10 single point with band energies, 2 runs (20 atoms, 18 k-points): 11 s (bands at 21 k-points) and 21 s (bands at 56 k-points) on 16 vCPUs (Intel Xeon).", "Together these used 27 vCPU-minutes."]}}